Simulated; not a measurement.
{"formula": "LaCuZnP2", "space_group": "P3m1", "property": "Seebeck coefficient against doping and temperature", "of": {"carriers": "electrons"}, "method": {"name": "Boltzmann equation at a constant relaxation time, on HSE06's bands with spin–orbit coupling, as our own script fitted them to its levels and r²SCAN's", "program": "Our DFT code and BoltzTraP2 26.3.1", "known_error": "In our tests on 16 doped crystals with gaps under 1 eV in r²SCAN, it missed 66 measured coefficients by 20 μV/K in the median, and nine in ten by under 70."}, "notes": ["BoltzTraP2 interpolated the bands from 412 k-points that symmetry leaves distinct, and misses further points near the edges by about 1 meV.", "Each mass is that of one parabolic band with as many electrons and the same conductivity or Seebeck coefficient. Those are of the electrons alone, and count the undoped crystal's own among them.", "The values without an axis are for grains of all orientations side by side.", "While one sign of carrier conducts, the coefficient depends on how the relaxation time changes with energy, and not on its length. The second set of values has scattering in proportion to the density of states, which in doped crystals missed measurements by more, nearly always falling short, and sometimes had the wrong sign.", "Doping only moves the Fermi level in the static crystal's bands, which is crude at 10²¹ per cm³. Phonon drag and polarons are left out, and whether the crystal can be so doped or so heated isn't calculated."], "caution": "Some of these results are doubtful; see the notes after them.", "structure": {"cell": {"a": 4.055, "c": 6.789}, "sites": [["La", "1a", 0, 0, 0], ["Cu", "1b", "1/3", "2/3", 0.349], ["Zn", "1c", "2/3", "1/3", 0.6084], ["P", "1b", "1/3", "2/3", 0.7153], ["P", "1c", "2/3", "1/3", 0.2556]], "relaxed_in": "r²SCAN", "starting_structure": "a calculated one from the Alexandria database"}, "values": {"net_doping_per_cm3": [1e+18, 1e+19, 1e+20, 1e+21], "seebeck_coefficient_microvolt_per_K": {"300 K": [-478, -283, -114, -31], "600 K": [-404, -371, -188, -66], "900 K": [-73, -299, -240, -100]}, "seebeck_coefficient_with_scattering_by_density_of_states_microvolt_per_K": {"300 K": [-424, -232, -75, -3], "600 K": [-299, -314, -135, -13], "900 K": [-9, -220, -176, -33]}, "seebeck_coefficient_by_axis_microvolt_per_K": {"a": {"300 K": [-480, -285, -116, -37], "600 K": [-372, -377, -194, -78], "900 K": [-36, -288, -252, -116]}, "c": {"300 K": [-474, -280, -110, -20], "600 K": [-453, -364, -178, -42], "900 K": [-147, -317, -221, -66]}}, "conductivity_over_relaxation_time_1e18_per_ohm_m_s": {"300 K": [0.087, 0.87, 8.1, 56], "600 K": [0.11, 0.78, 7.5, 55], "900 K": [0.63, 0.94, 6.8, 53]}, "conductivity_over_relaxation_time_by_axis_1e18_per_ohm_m_s": {"a": {"300 K": [0.074, 0.74, 7.0, 56], "600 K": [0.096, 0.69, 6.6, 56], "900 K": [0.62, 0.88, 6.3, 55]}, "c": {"300 K": [0.11, 1.1, 10, 57], "600 K": [0.13, 0.98, 9.1, 54], "900 K": [0.64, 1.1, 7.9, 49]}}, "undoped_seebeck_coefficient_microvolt_per_K": {"300 K": -71, "600 K": -52, "900 K": -30}, "undoped_seebeck_coefficient_with_scattering_by_density_of_states_microvolt_per_K": {"300 K": 230, "600 K": 64, "900 K": 26}, "undoped_seebeck_coefficient_by_axis_microvolt_per_K": {"a": {"300 K": 93, "600 K": 22, "900 K": 9}, "c": {"300 K": -406, "600 K": -198, "900 K": -107}}, "undoped_conductivity_over_relaxation_time_1e18_per_ohm_m_s": {"300 K": 0.00022, "600 K": 0.07, "900 K": 0.62}, "undoped_conductivity_over_relaxation_time_by_axis_1e18_per_ohm_m_s": {"a": {"300 K": 0.00023, "600 K": 0.069, "900 K": 0.62}, "c": {"300 K": 0.00022, "600 K": 0.07, "900 K": 0.62}}, "undoped_carriers_of_each_sign_per_cm3": {"300 K": 1300000000000000.0, "600 K": 4.7e+17, "900 K": 4.6e+18}, "fermi_level_above_the_conduction_band_bottom_eV": {"300 K": [-0.08, -0.02, 0.08, 0.33], "600 K": [-0.21, -0.1, 0.05, 0.32], "900 K": [-0.25, -0.19, 0.0, 0.29]}, "conductivity_mass_in_electron_masses": {"300 K": [0.32, 0.33, 0.35, 0.5], "600 K": [0.36, 0.36, 0.38, 0.51], "900 K": [0.4, 0.4, 0.41, 0.53]}, "seebeck_mass_in_electron_masses": {"300 K": [0.88, 0.89, 0.91, 1.0], "600 K": [0.91, 0.91, 0.93, 1.1], "900 K": [0.96, 0.96, 0.98, 1.2]}, "highest_power_factor_over_relaxation_time_1e10_W_per_m_K2_s": {"300 K": 11, "600 K": 28, "900 K": 54}, "doping_at_that_power_factor_per_cm3": {"300 K": 7e+19, "600 K": 2e+20, "900 K": 1e+21}, "seebeck_coefficient_at_that_power_factor_microvolt_per_K": {"300 K": -137, "600 K": -140, "900 K": -100}, "gap_of_these_bands_eV": 0.48}, "ground_state": {"method": "r²SCAN", "program": "our DFT code", "energy_above_hull_meV_per_atom": 0, "magnetic_order": "none"}, "repeats": [{"of": "Boltzmann transport at a constant relaxation time", "report": ["VASP repeated HSE06, without spin–orbit coupling and on a coarser k-mesh, at 41 of the fit's k-points, chiefly those near the carriers' band edges. Its levels near the edges there differ from our DFT code's by up to 10 meV, and the fit was made again with those differences added. What the finer mesh and the coupling do to the bands is still our DFT code's, and is unchecked. The interpolation, the sums and what is assumed of the scattering are the same for both codes.", "The bands then have a gap of 0.49 eV.", "At the same dopings, the Seebeck coefficients in μV/K are −478, −284, −114 and −32 at 300 K; −422, −372, −188 and −67 at 600 K; −77, −308, −241 and −101 at 900 K.", "Undoped, the coefficient is −70 at 300 K; −54 at 600 K; −31 at 900 K.", "The doped conductivities over the relaxation time, in 10¹⁸/(Ω m s), are 0.087, 0.86, 8.0 and 56 at 300 K; 0.1, 0.78, 7.4 and 55 at 600 K; 0.59, 0.92, 6.8 and 53 at 900 K."], "run_times": {"this_calculation": ["Our DFT code, HSE06 single point with band energies, 7 runs (5 atoms, 36 k-points): from 7 s to 11 s (both of those: bands at 6 k-points) on 16 vCPUs (AMD EPYC), summing to 65 s.", "BoltzTraP2, band interpolation and Boltzmann transport (5 atoms, 8 bands, 412 irreducible k-points): 24 s on 4 vCPUs (Intel Xeon).", "BoltzTraP2, band interpolation and search for valleys (5 atoms, 8 bands, 412 irreducible k-points): 27 s on 4 vCPUs (Intel Xeon)."]}}], "notes_on_the_results": {"notes": ["The bands are r²SCAN's, corrected by a fit to HSE06's own levels at 60 k-points. Near the edges the fit misses a point that is left out of it by about 7 meV, on average.", "The bands have a gap of 0.48 eV, against a gap of 0.25 eV in r²SCAN with spin–orbit coupling. HSE06 places f bands only roughly, so these results would be unreliable if the narrow f bands of La lay near a band edge, which this calculation doesn't tell.", "Within 0.3 eV of their bottom, the conduction bands have minima at L (3 valleys). Valleys with a barrier of under 15 meV between them count as one.", "The undoped crystal's own electrons and holes change the coefficient by 10 μV/K or more up to 10¹⁸ per cm³ at 600 K and up to 10¹⁹ at 900 K, and the second set's often at heavier doping and lower temperature too. Those values hang on the gap, and on giving electrons and holes the same relaxation time.", "The undoped values hang on the gap, and the coefficient above all on the assumption that electrons and holes have the same relaxation time. At 300, 600 and 900 K the two sets disagree even in its sign, so the bands alone don't settle it. At 300 K they hold only for a perfect crystal, since a real one's defects can outnumber so few carriers.", "The highest power factor is sought among the dopings of 10¹⁷ to 10²¹ per cm³ that give the coefficient the carriers' own sign, and leave the Fermi level within 0.5 eV of the gap. At 900 K it is still rising at one of those limits.", "The remaining notes are on the crystal's structure and ground state.", "In r²SCAN, a gap as narrow as this crystal's is often half the real one, or less."]}, "run_times": {"this_property": ["Our DFT code, r²SCAN+SOC single point with band energies, 3 runs (5 atoms, 240 k-points): from 11 s (bands at 54 k-points) to 20 s (bands at 199 k-points) on 16 vCPUs (AMD EPYC), summing to 49 s.", "Our DFT code, r²SCAN+SOC single point with band energies, 4 runs (5 atoms, 240 k-points): from 20 s (bands at 12 k-points) to 52 s (bands at 23 k-points) on 4 vCPUs, summing to 2.2 min.", "Our DFT code, HSE06+SOC single point with band energies, 2 runs (5 atoms, 75 k-points, light settings): 84 s (bands at 20 k-points) and 86 s (bands at 28 k-points) on 16 vCPUs (AMD EPYC).", "BoltzTraP2, band interpolation and Boltzmann transport (5 atoms, 8 bands, 412 irreducible k-points): 21 s on 4 vCPUs (Intel Xeon).", "BoltzTraP2, band interpolation and search for valleys (5 atoms, 8 bands, 412 irreducible k-points): 27 s on 4 vCPUs (Intel Xeon)."]}}